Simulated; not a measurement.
{"title": "Infrared bands before and after a step. Ligand exchange on a hydrogen-ended face, on Si(100)-(2×1), with one H on each dimer atom: HfCp(NMe₂)₃ binds at Si–H and loses NMe₂ as HNMe₂", "sort": "ligand exchange on a hydrogen-ended face", "process": "Steps of this sort occur in a precursor's half-cycle of atomic layer deposition. These molecules and this surface are one of many combinations that were calculated for comparison, and need not be a working process.", "equation": "Si–H* + HfCp(NMe₂)₃ → Si–Hf(C₅H₅)(NMe₂)₂* + HNMe₂", "notation": "A star marks what is bound to the surface. Cp is cyclopentadienyl and NMe₂ is dimethylamido.", "surface": "Si(100)-(2×1), with one H on each dimer atom", "molecules": ["HfCp(NMe₂)₃, (cyclopentadienyl)tris(dimethylamido)hafnium", "HNMe₂, dimethylamine"], "series": [{"series": "on several surfaces: HfCp(NMe₂)₃ binds at X–H and loses NMe₂ as HNMe₂", "what_changes": "the surface", "here": "Si(100)-(2×1), with one H on each dimer atom"}, {"series": "on Si(100)-(2×1), with one H on each dimer atom: M(C₅H₅)(NMe₂)₃ binds at Si–H and loses NMe₂ as HNMe₂", "what_changes": "the central atom M", "here": "Hf"}, {"series": "on Si(100)-(2×1), with one H on each dimer atom: a precursor of Hf binds at Si–H and loses NMe₂ as HNMe₂", "what_changes": "the rest of the precursor", "here": "HfCp(NMe₂)₃"}], "method": {"structures": "The slab was cut from the bulk crystal, with 7 atomic layers and an H-capped back. The lowest 2 layers and their H are held. The cell has r²SCAN+rVV10's own lattice constants. This is the flat monohydride, whereas a wafer that was last cleaned in HF is rougher and richer in H. A learned potential (or in a few steps a rule) proposed the step's product, and r²SCAN+rVV10 in our DFT code relaxed it and the surface before the step. Lower forms may exist. The periodic cell is 10.87 by 10.87 Å at 90°, with about 10 Å of vacuum along z. For this record each method relaxed all but the 32 held atoms again, in that same cell, by our quasi-Newton optimiser on VASP's forces, to 0.015 eV/Å unless a doubt says otherwise.", "dft": "Plane-wave PAW DFT in VASP 6.6.1, with a cutoff of 520 eV, a 2×2 mesh of k-points shifted from Γ by 0.5 and 0.5 of a step, Gaussian smearing of 0.01 eV, a dipole correction, and no spin unless a note says so. A value is r²SCAN+rVV10's unless it names another method.", "vibrations": "Each method's force constants are from central differences of its forces, at ±0.03 Å, or ±0.015 Å for an H on C, N, O, F or another H. Only the atoms whose positions are listed move: the added and the reacting groups, some other groups whose bond to H the step stretches, shortens or turns, and some of the atoms that hold them. The others are held in place, and atoms that a translation of the slab relates share their constants.", "bands": "A band gathers nearby modes with one assignment, and gives their summed intensity and their mean wavenumber, weighted by the intensities of r²SCAN+rVV10's modes. Another method's modes, and those with every moving H replaced by D, are matched by overlap, and left out where that is poor. Modes under 300 cm⁻¹ aren't given, nor the slab's own, nor most that are dark because like groups move out of phase. A band's coupling is the kinetic energy that the held neighbours would have as free masses, as a share of its own. It's stated from 4%, where the band is less sure, and the band is left out from 8%, or from 30% for a ligand's own motion. Some that are given still lie among the slab's own phonons, and would mix with them.", "assignments": "Our code makes the assignments, by each bond's share of the potential energy and the bends' kinetic energies. Shares are rough for bends, and for bonds in a ring or a bridge, so a name with a share under half is unsure too. “On” lists a group's bonded neighbours, and a dash says nothing of a bond's order. Symmetric and antisymmetric compare a bridge's bonds to like atoms, and otherwise the like bonds of the atom that is named first. A skeletal bend changes the directions of the named atom's bonds to heavy atoms. Its share is scaled down above 1100 cm⁻¹, where such motion is mostly recoil. A force constant is the Cartesian one between the bond's two atoms, along the bond, and not a valence one.", "intensities": "An intensity is the usual double-harmonic one, per mole of cells, for only the named directions of the field. The normal one is from the slope of the whole cell's dipole, so it includes the slab's screening, and is that for a field in the vacuum. That slope is found from the forces in fields of ±0.1 V/Å. The in-plane one sums both directions, from PBEsol's Born charges by perturbation theory, with no dipole correction. These are rough on so few k-points, and what their sum misses zero by is taken off the slab's own heavy atoms. ", "anharmonicity": "“With anharmonicity” is an estimate for stretches of H, which takes each bond as a Morse oscillator whose exponent is from DFT's forces at ±0.06 Å, with one exponent for all of a carbon's H. It's rough for hydrogen-bonded groups."}, "known_errors": ["Against 31 measured bands of groups on semiconductors, r²SCAN+rVV10's wavenumbers (with anharmonicity for stretches of H, and otherwise harmonic) are a median 0.6% off, or 12 cm⁻¹, with 12 too high. 30 are within 6%, and the worst is 7% off. Of 23 differences of 20 cm⁻¹ or more between like bands, 23 have the right sign, and their median error is 30%. That passed our marks, which were a median of 2.5%, nine in ten within 6%, four signs in five, and differences to 50%.", "Intensities weren't checked on surfaces. In 21 measured bands of 8 small gases, r²SCAN+rVV10's are a median 18% off, and lie between 0.7 and 1.6 times the measured ones, which are themselves unsure by 10 to 20%.", "The former's intensities of over 10 km/mol changed by a median of under 1% (at most 87%).", "The former's intensities of over 10 km/mol changed by a median 3% (at most 25%).", "Wavenumbers are unscaled, and are for this one structure at rest, with its periodic images moving in phase. Overtones, Fermi resonances, line widths, temperature, other conformers and sites, and coupling to groups that are held are all left out."], "before_the_step": {"moving_atoms": "Si₂H₂", "modes_given": "6 of 12", "bands": [{"assignment": "Si–H stretch of SiH on three Si", "at": "Si51 Si55", "modes": 2, "harmonic_per_cm": {"r²SCAN+rVV10": 2156, "rev-vdW-DF2": 2081, "PBEsol": 2095}, "with_anharmonicity_per_cm": 2075, "harmonic_with_D_per_cm": 1551, "bond_Å": {"r²SCAN+rVV10": 1.493, "rev-vdW-DF2": 1.505, "PBEsol": 1.506}, "force_constant_eV_per_Å2": 16.1}, {"assignment": "bend of SiH on three Si", "at": "Si51 Si55", "modes": 4, "harmonic_per_cm": {"r²SCAN+rVV10": 618, "rev-vdW-DF2": 592, "PBEsol": 582}, "range_per_cm": [612, 622], "harmonic_with_D_per_cm": 458, "normal_intensity_km_per_mol": {"r²SCAN+rVV10": 0.5, "rev-vdW-DF2": 0.4, "PBEsol": 0.3}}], "agreement": "rev-vdW-DF2's wavenumbers lie a mean 3.8% below r²SCAN+rVV10's. PBEsol's wavenumbers lie a mean 4.3% below r²SCAN+rVV10's.", "positions_Å": "Si51 2.21 0.51 13.69; Si55 -2.21 -0.51 13.69; H75 2.59 0.13 15.09; H79 -2.59 -0.13 15.09"}, "after_the_step": {"moving_atoms": "HfSi₂C₉H₁₈N₂", "modes_given": "64 of 96", "bands": [{"assignment": "C–H stretch of CH on two C and Hf", "at": "C82 C83 C84 C85 C86", "modes": 5, "harmonic_per_cm": {"r²SCAN+rVV10": 3213, "rev-vdW-DF2": 3133, "PBEsol": 3138}, "range_per_cm": [3199, 3230], "with_anharmonicity_per_cm": 3088, "harmonic_with_D_per_cm": 2380, "normal_intensity_km_per_mol": {"r²SCAN+rVV10": 2.0, "rev-vdW-DF2": 1.8, "PBEsol": 1.8}, "in_plane_intensity_km_per_mol": {"PBEsol": 14}, "bond_Å": {"r²SCAN+rVV10": 1.081, "rev-vdW-DF2": 1.089, "PBEsol": 1.091}, "force_constant_eV_per_Å2": 33.6}, {"assignment": "antisymmetric C–H stretch of CH₃ on N", "at": "C101 C103 C110", "modes": 3, "harmonic_per_cm": {"r²SCAN+rVV10": 3079, "rev-vdW-DF2": 3000, "PBEsol": 3000}, "range_per_cm": [3049, 3105], "with_anharmonicity_per_cm": 2944, "harmonic_with_D_per_cm": 2278, "normal_intensity_km_per_mol": {"r²SCAN+rVV10": 4.8, "rev-vdW-DF2": 4.7, "PBEsol": 3.3}, "in_plane_intensity_km_per_mol": {"PBEsol": 60}, "bond_Å": {"r²SCAN+rVV10": 1.094, "rev-vdW-DF2": 1.102, "PBEsol": 1.105}, "force_constant_eV_per_Å2": 29.5}, {"assignment": "antisymmetric C–H stretch of CH₃ on N", "at": "C101 C103 C110 C112", "modes": 5, "harmonic_per_cm": {"r²SCAN+rVV10": 2989, "rev-vdW-DF2": 2905, "PBEsol": 2915}, "range_per_cm": [2977, 3007], "with_anharmonicity_per_cm": 2855, "harmonic_with_D_per_cm": 2213, "normal_intensity_km_per_mol": {"r²SCAN+rVV10": 42, "rev-vdW-DF2": 37, "PBEsol": 39}, "in_plane_intensity_km_per_mol": {"PBEsol": 210}, "bond_Å": {"r²SCAN+rVV10": 1.101, "rev-vdW-DF2": 1.11, "PBEsol": 1.112}, "force_constant_eV_per_Å2": 27.6}, {"assignment": "symmetric C–H stretch of CH₃ on N", "at": "C101 C103 C110 C112", "modes": 4, "harmonic_per_cm": {"r²SCAN+rVV10": 2936, "rev-vdW-DF2": 2858, "PBEsol": 2865}, "range_per_cm": [2919, 2946], "by_field_per_cm": {"normal": 2943, "in_plane": 2935}, "with_anharmonicity_per_cm": 2801, "harmonic_with_D_per_cm": 2109, "normal_intensity_km_per_mol": {"r²SCAN+rVV10": 62, "rev-vdW-DF2": 61, "PBEsol": 46}, "in_plane_intensity_km_per_mol": {"PBEsol": 330}, "bond_Å": {"r²SCAN+rVV10": 1.101, "rev-vdW-DF2": 1.11, "PBEsol": 1.111}, "force_constant_eV_per_Å2": 27.5}, {"assignment": "Si–H stretch of SiH on three Si", "at": "Si51", "modes": 1, "harmonic_per_cm": {"r²SCAN+rVV10": 2136, "rev-vdW-DF2": 2059, "PBEsol": 2074}, "with_anharmonicity_per_cm": 2055, "harmonic_with_D_per_cm": 1536, "bond_Å": {"r²SCAN+rVV10": 1.496, "rev-vdW-DF2": 1.509, "PBEsol": 1.51}, "force_constant_eV_per_Å2": 15.7}, {"assignment": "antisymmetric deformation of CH₃ on N", "at": "C101 C103 C110 C112", "modes": 8, "harmonic_per_cm": {"r²SCAN+rVV10": 1473, "rev-vdW-DF2": 1429, "PBEsol": 1407}, "range_per_cm": [1432, 1501], "by_field_per_cm": {"normal": 1484, "in_plane": 1472}, "harmonic_with_D_per_cm": 1057, "normal_intensity_km_per_mol": {"r²SCAN+rVV10": 6.5, "rev-vdW-DF2": 4.9, "PBEsol": 10}, "in_plane_intensity_km_per_mol": {"PBEsol": 63}}, {"assignment": "bend of CH on two C and Hf", "at": "C82 C83 C84 C85 C86", "share_percent": 46, "mixed_with": "C–C stretch of CH on two C and Hf (33%)", "modes": 2, "harmonic_per_cm": {"r²SCAN+rVV10": 1463, "rev-vdW-DF2": 1423, "PBEsol": 1424}, "range_per_cm": [1459, 1464], "normal_intensity_km_per_mol": {"r²SCAN+rVV10": 4.4, "rev-vdW-DF2": 5.0, "PBEsol": 2.0}, "in_plane_intensity_km_per_mol": {"PBEsol": 10}}, {"assignment": "umbrella of CH₃ on N", "at": "C101 C103 C110 C112", "modes": 4, "harmonic_per_cm": {"r²SCAN+rVV10": 1432, "rev-vdW-DF2": 1393, "PBEsol": 1366}, "range_per_cm": [1418, 1448], "harmonic_with_D_per_cm": 1076, "normal_intensity_km_per_mol": {"r²SCAN+rVV10": 1.7, "rev-vdW-DF2": 1.7, "PBEsol": 3.3}, "in_plane_intensity_km_per_mol": {"PBEsol": 34}}, {"assignment": "C–C stretch of CH on two C and Hf", "at": "C83 C84 C85 C86", "share_percent": 72, "modes": 2, "harmonic_per_cm": {"r²SCAN+rVV10": 1391, "rev-vdW-DF2": 1360, "PBEsol": 1375}, "range_per_cm": [1386, 1396], "harmonic_with_D_per_cm": 1365, "normal_intensity_km_per_mol": {"r²SCAN+rVV10": 0.3, "rev-vdW-DF2": 0.3, "PBEsol": 0.5}, "in_plane_intensity_km_per_mol": {"PBEsol": 7.7}, "bond_Å": {"r²SCAN+rVV10": 1.416, "rev-vdW-DF2": 1.421, "PBEsol": 1.419}, "force_constant_eV_per_Å2": 29.0}, {"assignment": "rock of CH₃ on N", "at": "C101 C103 C110 C112", "share_percent": 51, "modes": 2, "harmonic_per_cm": {"r²SCAN+rVV10": 1277, "rev-vdW-DF2": 1239, "PBEsol": 1238}, "normal_intensity_km_per_mol": {"r²SCAN+rVV10": 4.3, "rev-vdW-DF2": 4.4, "PBEsol": 7.4}, "in_plane_intensity_km_per_mol": {"PBEsol": 84}}, {"assignment": "bend of CH on two C and Hf", "at": "C82 C83 C84 C85 C86", "share_percent": 65, "mixed_with": "rock of CH₃ on N (22%)", "modes": 1, "harmonic_per_cm": {"r²SCAN+rVV10": 1276, "rev-vdW-DF2": 1242, "PBEsol": 1223}, "harmonic_with_D_per_cm": 1002, "normal_intensity_km_per_mol": {"r²SCAN+rVV10": 0.0, "rev-vdW-DF2": 0.1, "PBEsol": 0.0}, "in_plane_intensity_km_per_mol": {"PBEsol": 0.0}}, {"assignment": "antisymmetric N–C stretch of CH₃ on N", "at": "C101 C103 C110 C112", "share_percent": 74, "modes": 2, "harmonic_per_cm": {"r²SCAN+rVV10": 1172, "rev-vdW-DF2": 1146, "PBEsol": 1172}, "range_per_cm": [1162, 1179], "normal_intensity_km_per_mol": {"r²SCAN+rVV10": 15, "rev-vdW-DF2": 12, "PBEsol": 8.5}, "in_plane_intensity_km_per_mol": {"PBEsol": 54}, "bond_Å": {"r²SCAN+rVV10": 1.448, "rev-vdW-DF2": 1.453, "PBEsol": 1.443}, "force_constant_eV_per_Å2": 20.2}, {"assignment": "rock of CH₃ on N", "at": "C101 C103 C110 C112", "modes": 2, "harmonic_per_cm": {"r²SCAN+rVV10": 1145, "rev-vdW-DF2": 1110, "PBEsol": 1095}, "harmonic_with_D_per_cm": 923, "normal_intensity_km_per_mol": {"r²SCAN+rVV10": 2.1, "rev-vdW-DF2": 2.5, "PBEsol": 2.0}, "in_plane_intensity_km_per_mol": {"PBEsol": 0.8}}, {"assignment": "rock of CH₃ on N", "at": "C101 C103 C110 C112", "share_percent": 76, "modes": 4, "harmonic_per_cm": {"r²SCAN+rVV10": 1076, "rev-vdW-DF2": 1045, "PBEsol": 1033}, "range_per_cm": [1072, 1091], "harmonic_with_D_per_cm": 828, "normal_intensity_km_per_mol": {"r²SCAN+rVV10": 2.1, "rev-vdW-DF2": 1.0, "PBEsol": 0.2}, "in_plane_intensity_km_per_mol": {"PBEsol": 25}}, {"assignment": "bend of CH on two C and Hf", "at": "C82 C83 C84 C85 C86", "share_percent": 59, "mixed_with": "rock of CH₃ on N (21%)", "modes": 2, "harmonic_per_cm": {"r²SCAN+rVV10": 1075, "rev-vdW-DF2": 1045, "PBEsol": 1035}, "range_per_cm": [1075, 1083], "normal_intensity_km_per_mol": {"r²SCAN+rVV10": 0.1, "rev-vdW-DF2": 0.7, "PBEsol": 0.4}, "in_plane_intensity_km_per_mol": {"PBEsol": 12}}, {"assignment": "bend of CH on two C and Hf", "at": "C82 C83 C84 C85 C86", "share_percent": 58, "mixed_with": "C–C stretch of CH on two C and Hf (33%)", "modes": 2, "harmonic_per_cm": {"r²SCAN+rVV10": 1032, "rev-vdW-DF2": 1006, "PBEsol": 1002}, "harmonic_with_D_per_cm": 783, "normal_intensity_km_per_mol": {"r²SCAN+rVV10": 8.4, "rev-vdW-DF2": 7.8, "PBEsol": 8.3}, "in_plane_intensity_km_per_mol": {"PBEsol": 39}}, {"assignment": "symmetric N–C stretch of CH₃ on N", "at": "C101 C103 C110 C112", "share_percent": 78, "modes": 2, "harmonic_per_cm": {"r²SCAN+rVV10": 956, "rev-vdW-DF2": 932, "PBEsol": 949}, "range_per_cm": [955, 961], "normal_intensity_km_per_mol": {"r²SCAN+rVV10": 4.9, "rev-vdW-DF2": 5.3, "PBEsol": 4.3}, "in_plane_intensity_km_per_mol": {"PBEsol": 220}, "bond_Å": {"r²SCAN+rVV10": 1.452, "rev-vdW-DF2": 1.457, "PBEsol": 1.447}, "force_constant_eV_per_Å2": 19.6}, {"assignment": "bend of CH on two C and Hf", "at": "C82 C83 C84 C85 C86", "modes": 2, "harmonic_per_cm": {"r²SCAN+rVV10": 906, "rev-vdW-DF2": 876, "PBEsol": 875}, "range_per_cm": [903, 909], "normal_intensity_km_per_mol": {"r²SCAN+rVV10": 0.2, "rev-vdW-DF2": 0.3, "PBEsol": 0.3}, "in_plane_intensity_km_per_mol": {"PBEsol": 7.1}}, {"assignment": "skeletal bend at CH on two C and Hf", "at": "C82 C83 C84 C85", "share_percent": 55, "mixed_with": "skeletal bend at Hf on five C, two N and Si (21%); bend of CH on two C and Hf (19%)", "modes": 2, "harmonic_per_cm": {"r²SCAN+rVV10": 859, "rev-vdW-DF2": 832, "PBEsol": 827}, "normal_intensity_km_per_mol": {"r²SCAN+rVV10": 0.1, "rev-vdW-DF2": 0.0, "PBEsol": 0.0}, "in_plane_intensity_km_per_mol": {"PBEsol": 7.4}}, {"assignment": "bend of CH on two C and Hf", "at": "C82 C83 C84 C85 C86", "modes": 3, "harmonic_per_cm": {"r²SCAN+rVV10": 812, "rev-vdW-DF2": 785, "PBEsol": 784}, "range_per_cm": [799, 818], "harmonic_with_D_per_cm": 629, "normal_intensity_km_per_mol": {"r²SCAN+rVV10": 20, "rev-vdW-DF2": 18, "PBEsol": 18}, "in_plane_intensity_km_per_mol": {"PBEsol": 150}}, {"assignment": "bend of SiH on three Si", "at": "Si51", "modes": 2, "harmonic_per_cm": {"r²SCAN+rVV10": 632, "rev-vdW-DF2": 606, "PBEsol": 593}, "range_per_cm": [612, 641], "harmonic_with_D_per_cm": 465, "normal_intensity_km_per_mol": {"r²SCAN+rVV10": 0.3, "rev-vdW-DF2": 0.3, "PBEsol": 0.2}}, {"assignment": "Hf–N stretch of N on two C and Hf", "at": "N102 N111", "share_percent": 46, "mixed_with": "rock of CH₃ on N (24%); symmetric N–C stretch of CH₃ on N (16%)", "modes": 2, "harmonic_per_cm": {"r²SCAN+rVV10": 541, "rev-vdW-DF2": 526, "PBEsol": 520}, "range_per_cm": [538, 545], "harmonic_with_D_per_cm": 479, "normal_intensity_km_per_mol": {"r²SCAN+rVV10": 0.6, "rev-vdW-DF2": 0.6, "PBEsol": 0.7}, "bond_Å": {"r²SCAN+rVV10": 2.017, "rev-vdW-DF2": 2.027, "PBEsol": 2.017}, "force_constant_eV_per_Å2": 18.5}, {"assignment": "skeletal bend at N on two C and Hf", "at": "N102 N111", "share_percent": 30, "mixed_with": "skeletal bend at Hf on five C, two N and Si (18%); motion of the slab's own bonds (17%)", "coupling_percent": 7, "modes": 2, "harmonic_per_cm": {"r²SCAN+rVV10": 333, "rev-vdW-DF2": 323, "PBEsol": 316}, "range_per_cm": [312, 341], "harmonic_with_D_per_cm": 289}], "agreement": "rev-vdW-DF2's wavenumbers lie a mean 2.9% below r²SCAN+rVV10's, and it agrees on the order of 47 of 47 pairs of bands 20 to 200 cm⁻¹ apart. PBEsol's wavenumbers lie a mean 3.2% below r²SCAN+rVV10's, and it agrees on the order of 46 of 47 pairs of bands 20 to 200 cm⁻¹ apart.", "positions_Å": "Si51 2.22 0.50 13.67; Si55 -2.25 -0.47 13.88; H75 2.63 0.15 15.06; Hf81 -2.48 0.11 16.60; C82 -4.91 -0.52 16.39; C83 -4.32 -1.52 17.21; C84 -3.89 -0.89 18.40; C85 -4.22 0.48 18.33; C86 -4.86 0.71 17.09; H87 -5.35 -0.68 15.41; H88 -4.19 -2.56 16.95; H89 -3.38 -1.37 19.23; H90 -4.01 1.23 19.08; H91 -5.22 1.66 16.72; C101 0.30 -0.58 17.03; N102 -1.04 -1.10 17.32; C103 -0.95 -2.36 18.01; H104 0.26 0.35 16.46; H105 0.86 -0.38 17.96; H106 0.88 -1.31 16.44; H107 -0.46 -2.25 18.99; H108 -1.94 -2.79 18.17; H109 -0.36 -3.08 17.43; C110 -0.87 2.63 17.74; N111 -1.76 1.98 16.81; C112 -2.52 2.93 16.03; H113 -1.42 3.28 18.44; H114 -0.32 1.89 18.33; H115 -0.13 3.26 17.22; H116 -3.21 2.41 15.33; H117 -1.87 3.55 15.39; H118 -3.13 3.61 16.65"}, "difference_spectrum": {"about": "r²SCAN+rVV10's harmonic spectrum of the moving groups alone, after the step less before, for a field along the normal, with Gaussian lines 20 cm⁻¹ wide at half height. These are its largest peaks above 1000 cm⁻¹ that come from the bands given, each as the km/mol of one line of the same height. A band that only shifts makes a loss beside a gain, though one of the two can be too low or too weak to be listed. Gases aren't included. Nor are any groups that were held, whose intensities can change by as much or more, as an adsorbate screens or turns them.", "peaks": [{"per_cm": 3225, "gain": 1.4, "mostly": "C–H stretch of CH on two C and Hf"}, {"per_cm": 3081, "gain": 3.2, "mostly": "antisymmetric C–H stretch of CH₃ on N"}, {"per_cm": 2986, "gain": 26, "mostly": "antisymmetric C–H stretch of CH₃ on N"}, {"per_cm": 2944, "gain": 54, "mostly": "symmetric C–H stretch of CH₃ on N"}, {"per_cm": 2157, "mostly": "Si–H stretch of SiH on three Si"}, {"per_cm": 2134, "mostly": "Si–H stretch of SiH on three Si"}, {"per_cm": 1500, "gain": 2.4, "mostly": "antisymmetric deformation of CH₃ on N"}, {"per_cm": 1461, "gain": 5.8, "mostly": "bend of CH on two C and Hf"}, {"per_cm": 1278, "gain": 4.3, "mostly": "rock of CH₃ on N"}, {"per_cm": 1178, "gain": 10, "mostly": "antisymmetric N–C stretch of CH₃ on N"}, {"per_cm": 1075, "gain": 2.1, "mostly": "rock of CH₃ on N"}, {"per_cm": 1030, "gain": 8.4, "mostly": "bend of CH on two C and Hf"}], "held_groups": "By PBEsol's forces in fields of ±0.1 V/Å, and with each bond as a local mode, the held bonds' stretches' summed normal intensity goes from 82 to 62 km/mol for 6 Si–H."}, "run_times": ["r²SCAN+rVV10 relaxation in VASP, after a rough warm-up in PBEsol, 2 runs (80 to 108 atoms): 353 to 1,569 s each on 32 vCPUs (AMD EPYC).", "r²SCAN+rVV10 force constants and dipole derivatives by finite differences in VASP, after a rough warm-up in PBEsol, 12 runs (80 to 108 atoms): 1,167 to 7,784 s each on 32 vCPUs (AMD EPYC, Intel Xeon).", "r²SCAN+rVV10 forces in two fields along the normal in VASP, after a rough warm-up in PBEsol, 2 runs (80 to 108 atoms): 317 to 627 s each on 32 vCPUs (AMD EPYC).", "rev-vdW-DF2 relaxation in VASP, after a rough warm-up in PBEsol, 2 runs (80 to 108 atoms): 439 to 1,902 s each on 16 vCPUs (AMD EPYC, Intel Xeon).", "rev-vdW-DF2 force constants and dipole derivatives by finite differences in VASP, after a rough warm-up in PBEsol, 7 runs (80 to 108 atoms): 1,225 to 12,214 s each on 16 vCPUs (AMD EPYC, Intel Xeon).", "rev-vdW-DF2 forces in two fields along the normal in VASP, after a rough warm-up in PBEsol, 2 runs (80 to 108 atoms): 706 to 817 s each on 16 vCPUs (Intel Xeon).", "PBEsol relaxation in VASP, after a rough warm-up in PBEsol, 2 runs (80 to 108 atoms): 270 to 1,442 s each on 16 vCPUs (AMD EPYC).", "PBEsol force constants and dipole derivatives by finite differences in VASP, after a rough warm-up in PBEsol, 7 runs (80 to 108 atoms): 782 to 6,204 s each on 16 vCPUs (AMD EPYC, Intel Xeon).", "PBEsol Born charges by perturbation theory in VASP, after a rough warm-up in PBEsol, 2 runs (80 to 108 atoms): 1,192 to 1,974 s each on 16 vCPUs (AMD EPYC, Intel Xeon).", "PBEsol forces in two fields along the normal in VASP, after a rough warm-up in PBEsol, 2 runs (80 to 108 atoms): 228 to 429 s each on 16 vCPUs (AMD EPYC)."]}